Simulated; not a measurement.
{"formula": "Sr4Pd3Ga", "space_group": "Pmm2", "property": "relaxed structure and formation energy", "method": {"name": "r²SCAN", "program": "dft", "known_error": "On alloys and other crystals with few anions or none in our tests, it missed measured formation enthalpies by 0.05 eV per atom and volumes by 1.5% on average. Its competing phases and elements may have used any of our builds. Put on one zero, their energies agreed within 0.13 meV per atom in nine of ten, but about one magnetic run in fifty ended in another state."}, "notes": ["A learned potential took the relaxation's first steps, and DFT finished it. No distortion of lower symmetry was looked for, except any that an order of spins or orbitals brings, so the crystal may be unstable against one.", "The hull is built from a list of measured and predicted phases of these elements, in the same method. Most of those were relaxed by a learned potential and then loosely by DFT, which in a few left the potential's cell as it was.", "In our tests the cohesive energies of 22 transition metals missed by 0.4 eV per atom on average, and a compound carries its elements' errors in proportion.", "The states at the Fermi level are averaged over about 0.1 eV.", "A label such as Sr1 counts that element's sites, in the structure's order.", "The formation energy is relative to fcc Sr (ferromagnetic in r²SCAN, unlike the real metal; the moments lower that metal by about 8 meV per Sr atom), fcc Pd (ferromagnetic in r²SCAN, unlike the real metal; the moments lower that metal by about 10 meV per Pd atom) and α-Ga.", "Our list of phases has no other structure of this formula, so none was compared."], "structure": {"cell": {"a": 4.389, "b": 4.483, "c": 11.61}, "sites": [["Sr", "1a", 0, 0, 0], ["Sr", "1b", 0, 0.5, 0.2976], ["Sr", "1c", 0.5, 0, 0.5145], ["Sr", "1d", 0.5, 0.5, 0.7776], ["Pd", "1a", 0, 0, 0.7183], ["Pd", "1b", 0, 0.5, 0.5735], ["Pd", "1c", 0.5, 0, 0.1976], ["Ga", "1d", 0.5, 0.5, 0.0943]], "relaxed_in": "r²SCAN", "before_relaxation": {"source": "a calculated one from the Alexandria database", "space_group": "Pmm2", "cell": {"a": 4.395, "b": 4.521, "c": 11.653}, "sites": [["Sr", "1a", 0, 0, 0], ["Sr", "1b", 0, 0.5, 0.2969], ["Sr", "1c", 0.5, 0, 0.5131], ["Sr", "1d", 0.5, 0.5, 0.7781], ["Pd", "1a", 0, 0, 0.7189], ["Pd", "1b", 0, 0.5, 0.5721], ["Pd", "1c", 0.5, 0, 0.1998], ["Ga", "1d", 0.5, 0.5, 0.0921]]}}, "values": {"formation_energy_eV_per_atom": -0.584, "energy_above_hull_meV_per_atom": 33, "cohesive_energy_eV_per_atom": 3.37, "band_gap_eV": 0.0, "states_at_fermi_level_per_eV_per_atom": 0.38, "unenhanced_sommerfeld_coefficient_mJ_per_K2_per_mol_of_atoms": 0.91, "density_g_per_cm3": 5.38, "volume_Å3_per_atom": 28.55, "magnetic_order": "none", "dimensions_of_bonding": 3, "is_polar": true, "nearest_neighbours_Å": {"Pd–Ga": 2.54, "Pd–Pd": 2.8, "Sr–Pd": 3.18}, "neighbours": {"Sr1": "3 Pd (2 at 3.18 and 1 at 3.27 Å), 4 Ga at 3.32 Å and 6 Sr (4 at 4.06 and 2 at 4.12 Å)", "Sr2": "5 Pd (1 at 3.20 and 4 at 3.34 Å), 2 Ga at 3.22 Å and 6 Sr (4 at 4.02 and 2 at 4.12 Å)", "Sr3": "7 Pd (4 at 3.21, 2 at 3.23 and 1 at 3.68 Å) and 6 Sr (2 at 3.79 and 4 at 4.02 Å)", "Sr4": "6 Pd (4 at 3.21 and 2 at 3.23 Å), 1 Ga at 3.68 Å and 6 Sr (2 at 3.79 and 4 at 4.06 Å)", "Pd1 and Pd2": "2 Pd at 2.80 Å (106° apart) and 7 Sr at 3.20 to 3.27 Å", "Pd3": "2 Ga at 2.54 Å (124° apart) and 7 Sr (2 at 3.18, 4 at 3.34 and 1 at 3.68 Å)", "Ga": "2 Pd at 2.54 Å (124° apart) and 7 Sr (2 at 3.22, 4 at 3.32 and 1 at 3.68 Å)"}, "lowest_mixture_of_other_formulas": [{"formula": "Sr2Pd2Ga", "space_group": "Fdd2", "share_of_atoms": 0.625, "formation_energy_eV_per_atom": -0.71, "structure_is_by_analogy": true}, {"formula": "Sr7Pd3", "space_group": "Pnma", "share_of_atoms": 0.25, "formation_energy_eV_per_atom": -0.425, "structure_is_by_analogy": true}, {"formula": "Sr3Pd2", "space_group": "R-3", "share_of_atoms": 0.125, "formation_energy_eV_per_atom": -0.538, "structure_is_by_analogy": true}], "energy_above_that_mixture_meV_per_atom": 33}, "notes_on_the_results": {"notes": ["No lower state came from starting with parallel spins."]}, "run_times": {"relaxation_and_ground_state": ["The learned potential PET-MAD, first guess at the structure, which DFT may not use (8 atoms): 13 s on 4 vCPUs (AMD EPYC).", "r²SCAN single point, 5 runs (8 atoms): from 12 s (128 k-points, light settings) to 30 s (384 k-points) on 4 vCPUs (AMD EPYC), summing to 1.8 min.", "r²SCAN relaxation (8 atoms, 196 k-points, 5 steps): 17 s on 16 vCPUs (AMD EPYC).", "r²SCAN single point with band energies (8 atoms, 196 k-points, bands at 186 k-points): 16 s on 16 vCPUs (AMD EPYC).", "Together these used 17 vCPU-minutes."]}}